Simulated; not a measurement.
{"series": "Wet etching of Zn(OH)(H₂O)₂–OSn(OH)₃, with 3 further water molecules", "what_changes": "the etchant", "about": "These values are gathered from the members' own records, and the series may have further members that aren't given here. A pair of members is compared in the methods that have both. The methods disagree on it if two put it in opposite orders, each by more than any stated margin, and it's otherwise too close to tell if one is within that margin. Signs are counted likewise. A percentage is null where the mean size is within the margin. Agreement between methods doesn't show that they're right.", "quantities": [{"quantity": "the free-energy barrier at 25 °C, in kJ/mol, as the largest rise from the separate reactants, their complex or an intermediate", "methods_and_checks": ["Each cluster is a free molecule, whose name gives the bond that breaks after a dash, or as atoms 1 and 2 of its SMILES, and one step's rate isn't a film's etch rate. The functionals' values are def2-TZVPD single points by PySCF 2.15.1, in SMD water unless another continuum is named, on B3LYP-D4's structures, which a learned potential proposed, and with B3LYP-D4's vibrations. Any CCSD(T) is Psi4 1.11's DLPNO, with MP2's correction to the basis limit and ωB97M-V's solvation. The separate reactants are the cluster alone, and the etchant with its waters, each at 1 mol/L but for water, which is pure. Every method's barrier is along the path whose top is the lowest found by ωB97M-V, though it may start from a minimum beside that path, and every method's highest free energy is on that same path, which needn't be the lowest by the other methods. These calculations missed their check against measurements. ωB97M-V's barriers are 13 kJ/mol (17%) off on average for molecules in water, and order 49 of 53 clearly different pairs rightly, but its differences are about as far off as the measured ones are large. Against films' etch rates it's 27 kJ/mol (30%) off for Si, Ge and their compounds, and 44 (54%) too low for metals' oxides. It orders only 24 of 35 clear pairs of films rightly, and wrongly makes nitride faster than silica in dilute HF, and Ge slower than Si in H₂O₂.", "A metal starts with at most four neighbours here, fewer than it has in many solids, and so may react far more easily than its film. Its levels include its uptake of water, which is taken to be fast, so they aren't like for like with a nonmetal's. It can take up only the case's own few waters, which it shares with any second metal, so it may still have too few.", {"for": ["OH⁻"], "about": "Water's own path also runs in such a bath, so a barrier above water's doesn't mean that this etchant slows the step."}, {"for": ["HF with H₃O⁺", "HCl"], "about": "The etchant's parts start together, and the cost of bringing them together from a dilute bath is left out."}], "members": [{"member": "water", "note": "Hydrolysis.", "ωB97M-V": 32.7, "PBE0-D3(BJ)": 36.0, "r²SCAN-D4": 33.8, "LC-ωPBE-D3(BJ)": 34.2, "ωB97M-V in C-PCM": 39.4}, {"member": "OH⁻", "note": "Hydrolysis.", "ωB97M-V": 35.4, "PBE0-D3(BJ)": 45.4, "LC-ωPBE-D3(BJ)": 42.2, "ωB97M-V in C-PCM": 49.6}, {"member": "HF", "note": "Binding first.", "ωB97M-V": 41.9, "PBE0-D3(BJ)": 33.2, "r²SCAN-D4": 39.8, "LC-ωPBE-D3(BJ)": 38.9, "ωB97M-V in C-PCM": 35.6}, {"member": "F⁻", "note": "Binding first.", "ωB97M-V": 38.5, "PBE0-D3(BJ)": 35.0, "r²SCAN-D4": 35.5, "LC-ωPBE-D3(BJ)": 37.6, "ωB97M-V in C-PCM": 41.9}, {"member": "HF₂⁻", "note": "Binding first.", "ωB97M-V": 39.4, "PBE0-D3(BJ)": 38.9, "r²SCAN-D4": 37.1, "LC-ωPBE-D3(BJ)": 39.8}, {"member": "HF with H₃O⁺", "note": "Binding first. Its zero leaves out the coming together of HF and H₃O⁺ from a dilute bath, whose free energy is +21 kJ/mol by ωB97M-V at 1 mol/L, from three waters round each.", "PBE0-D3(BJ)": 30.0, "r²SCAN-D4": 38.2, "LC-ωPBE-D3(BJ)": 38.2, "ωB97M-V in C-PCM": 54.4}, {"member": "H₃PO₄", "note": "Binding first. Its record lists a doubt.", "ωB97M-V": 16.6, "PBE0-D3(BJ)": 17.4, "r²SCAN-D4": 15.1, "LC-ωPBE-D3(BJ)": 13.5, "ωB97M-V in C-PCM": 20.6}, {"member": "HCl", "note": "Binding first. Its zero leaves out the coming together of Cl⁻ and H₃O⁺ from a dilute bath, whose free energy is +22 kJ/mol by ωB97M-V at 1 mol/L, from three waters round each.", "ωB97M-V": 30.1, "PBE0-D3(BJ)": 28.9, "r²SCAN-D4": 30.9, "LC-ωPBE-D3(BJ)": 32.1, "ωB97M-V in C-PCM": 29.7}, {"member": "H₂O₂, keeping its O–O bond", "note": "Binding first.", "ωB97M-V": 35.7, "PBE0-D3(BJ)": 43.8, "r²SCAN-D4": 36.3, "LC-ωPBE-D3(BJ)": 41.7, "ωB97M-V in C-PCM": 39.6}, {"member": "oxalic acid", "note": "Binding first.", "ωB97M-V": 9.8, "PBE0-D3(BJ)": 14.3, "r²SCAN-D4": 11.4, "LC-ωPBE-D3(BJ)": 13.2, "ωB97M-V in C-PCM": 7.6}]}, {"quantity": "the path's highest free energy above the separate reactants at 25 °C, in kJ/mol", "methods_and_checks": ["Each cluster is a free molecule, whose name gives the bond that breaks after a dash, or as atoms 1 and 2 of its SMILES, and one step's rate isn't a film's etch rate. The functionals' values are def2-TZVPD single points by PySCF 2.15.1, in SMD water unless another continuum is named, on B3LYP-D4's structures, which a learned potential proposed, and with B3LYP-D4's vibrations. Any CCSD(T) is Psi4 1.11's DLPNO, with MP2's correction to the basis limit and ωB97M-V's solvation. The separate reactants are the cluster alone, and the etchant with its waters, each at 1 mol/L but for water, which is pure. Every method's barrier is along the path whose top is the lowest found by ωB97M-V, though it may start from a minimum beside that path, and every method's highest free energy is on that same path, which needn't be the lowest by the other methods. These calculations missed their check against measurements. ωB97M-V's barriers are 13 kJ/mol (17%) off on average for molecules in water, and order 49 of 53 clearly different pairs rightly, but its differences are about as far off as the measured ones are large. Against films' etch rates it's 27 kJ/mol (30%) off for Si, Ge and their compounds, and 44 (54%) too low for metals' oxides. It orders only 24 of 35 clear pairs of films rightly, and wrongly makes nitride faster than silica in dilute HF, and Ge slower than Si in H₂O₂.", "A metal starts with at most four neighbours here, fewer than it has in many solids, and so may react far more easily than its film. Its levels include its uptake of water, which is taken to be fast, so they aren't like for like with a nonmetal's. It can take up only the case's own few waters, which it shares with any second metal, so it may still have too few.", {"for": ["OH⁻"], "about": "Water's own path also runs in such a bath, so a barrier above water's doesn't mean that this etchant slows the step."}, {"for": ["HF with H₃O⁺", "HCl"], "about": "The etchant's parts start together, and the cost of bringing them together from a dilute bath is left out."}], "members": [{"member": "water", "ωB97M-V": -69.7, "PBE0-D3(BJ)": -53.7, "r²SCAN-D4": -78.1, "LC-ωPBE-D3(BJ)": -64.0, "ωB97M-V in C-PCM": -69.9}, {"member": "OH⁻", "ωB97M-V": -91.3, "PBE0-D3(BJ)": -67.9, "r²SCAN-D4": -93.2, "LC-ωPBE-D3(BJ)": -78.1, "ωB97M-V in C-PCM": -96.0}, {"member": "HF", "ωB97M-V": -80.0, "PBE0-D3(BJ)": -65.0, "r²SCAN-D4": -82.1, "LC-ωPBE-D3(BJ)": -71.2, "ωB97M-V in C-PCM": -92.2}, {"member": "F⁻", "ωB97M-V": -59.2, "PBE0-D3(BJ)": -48.1, "r²SCAN-D4": -71.4, "LC-ωPBE-D3(BJ)": -50.8, "ωB97M-V in C-PCM": -78.7}, {"member": "HF₂⁻", "ωB97M-V": -74.9, "PBE0-D3(BJ)": -63.1, "r²SCAN-D4": -86.8, "LC-ωPBE-D3(BJ)": -65.9, "ωB97M-V in C-PCM": -89.4}, {"member": "HF with H₃O⁺", "ωB97M-V": -124.7, "PBE0-D3(BJ)": -110.1, "r²SCAN-D4": -125.7, "LC-ωPBE-D3(BJ)": -116.0, "ωB97M-V in C-PCM": -136.3}, {"member": "H₃PO₄", "ωB97M-V": -124.0, "PBE0-D3(BJ)": -109.2, "r²SCAN-D4": -129.4, "LC-ωPBE-D3(BJ)": -120.6, "ωB97M-V in C-PCM": -124.2}, {"member": "HCl", "ωB97M-V": -132.6, "PBE0-D3(BJ)": -114.8, "r²SCAN-D4": -127.5, "LC-ωPBE-D3(BJ)": -122.7, "ωB97M-V in C-PCM": -152.3}, {"member": "H₂O₂, keeping its O–O bond", "ωB97M-V": -66.3, "PBE0-D3(BJ)": -46.9, "r²SCAN-D4": -78.5, "LC-ωPBE-D3(BJ)": -55.6, "ωB97M-V in C-PCM": -73.3}, {"member": "oxalic acid", "ωB97M-V": -135.8, "PBE0-D3(BJ)": -121.5, "r²SCAN-D4": -141.8, "LC-ωPBE-D3(BJ)": -129.2, "ωB97M-V in C-PCM": -130.3}], "agreement": {"margin": 4.0, "all methods": {"on_each_member's_sign": {"agree": 10, "disagree": 0}, "on_each_pair's_order": {"agree": 32, "disagree": 6, "too_close_to_tell": 7}}, "PBE0-D3(BJ) against ωB97M-V": {"on_each_member's_sign": {"agree": 10, "disagree": 0}, "on_each_pair's_order": {"disagree": 0, "too_close_to_tell": 6}, "mean_difference": 15.8, "mean_absolute_difference_as_percent_of_the_mean_size": 16.5, "mean_absolute_difference_in_changes_between_members_as_percent_of_their_mean_size": 11.7}, "r²SCAN-D4 against ωB97M-V": {"on_each_member's_sign": {"agree": 10, "disagree": 0}, "on_each_pair's_order": {"agree": 37, "disagree": 1, "too_close_to_tell": 7}, "mean_difference": -5.6, "mean_absolute_difference_as_percent_of_the_mean_size": 6.9, "mean_absolute_difference_in_changes_between_members_as_percent_of_their_mean_size": 19.1}, "LC-ωPBE-D3(BJ) against ωB97M-V": {"on_each_member's_sign": {"agree": 10, "disagree": 0}, "on_each_pair's_order": {"agree": 40, "disagree": 0, "too_close_to_tell": 5}, "mean_difference": 8.44, "mean_absolute_difference_as_percent_of_the_mean_size": 8.8, "mean_absolute_difference_in_changes_between_members_as_percent_of_their_mean_size": 8.9}, "ωB97M-V in C-PCM against ωB97M-V": {"on_each_member's_sign": {"agree": 10, "disagree": 0}, "on_each_pair's_order": {"agree": 37, "disagree": 3, "too_close_to_tell": 5}, "mean_difference": -8.41, "mean_absolute_difference_as_percent_of_the_mean_size": 9.9, "mean_absolute_difference_in_changes_between_members_as_percent_of_their_mean_size": 29.0}}}, {"quantity": "the free energy of the whole reaction with the neutral reagent, between separate molecules with no explicit water at 25 °C, in kJ/mol", "methods_and_checks": ["Each cluster is a free molecule, whose name gives the bond that breaks after a dash, or as atoms 1 and 2 of its SMILES, and one step's rate isn't a film's etch rate. The functionals' values are def2-TZVPD single points by PySCF 2.15.1, in SMD water unless another continuum is named, on B3LYP-D4's structures, which a learned potential proposed, and with B3LYP-D4's vibrations. Any CCSD(T) is Psi4 1.11's DLPNO, with MP2's correction to the basis limit and ωB97M-V's solvation. The separate reactants are the cluster alone, and the etchant with its waters, each at 1 mol/L but for water, which is pure.", "Against eight measured equilibria, ωB97M-V's net reactions are 28 kJ/mol (109%) too favourable for the four in which HF replaces a borate's OH, and 6 (47%) off on average for the rest.", {"for": ["HF"], "about": "Against the NBS tables (Wagman et al., J. Phys. Chem. Ref. Data 11, Suppl. 2, 1982), ωB97M-V in SMD hydrates a lone HF 14 kJ/mol (43%) too weakly, and a water 4 kJ/mol (16%) too strongly, which by itself makes the side with HF too high."}], "members": [{"member": "water", "ωB97M-V": -2.0, "PBE0-D3(BJ)": 2.0, "r²SCAN-D4": 3.6, "LC-ωPBE-D3(BJ)": -1.9, "CCSD(T)": -0.9, "ωB97M-V in C-PCM": 9.4}, {"member": "HF", "ωB97M-V": -55.0, "PBE0-D3(BJ)": -50.2, "r²SCAN-D4": -49.7, "LC-ωPBE-D3(BJ)": -56.8, "CCSD(T)": -50.6, "ωB97M-V in C-PCM": -45.5}, {"member": "H₃PO₄", "note": "The form of O=P(O)(O)[O][Zn]([OH])(<-[OH2])<-[OH2] that is used has O(P) and OH₂(Zn) in place of the named form's OH(P) and OH(Zn), since none was found that is clearly lower by ωB97M-V.", "ωB97M-V": -73.5, "PBE0-D3(BJ)": -74.3, "r²SCAN-D4": -68.8, "LC-ωPBE-D3(BJ)": -78.6, "CCSD(T)": -70.6, "ωB97M-V in C-PCM": -48.3}, {"member": "HCl", "ωB97M-V": -107.8, "PBE0-D3(BJ)": -107.2, "r²SCAN-D4": -101.2, "LC-ωPBE-D3(BJ)": -106.9, "CCSD(T)": -103.6, "ωB97M-V in C-PCM": -99.9}, {"member": "H₂O₂, keeping its O–O bond", "ωB97M-V": 2.2, "PBE0-D3(BJ)": 5.8, "r²SCAN-D4": 4.3, "LC-ωPBE-D3(BJ)": 4.1, "CCSD(T)": 4.6, "ωB97M-V in C-PCM": 10.0}, {"member": "oxalic acid", "note": "The form of O=C(O)C(=O)[O][Zn]([OH])(<-[OH2])<-[OH2] that is used has O(C) and OH₂(Zn) in place of the named form's OH(C) and OH(Zn), since none was found that is clearly lower by ωB97M-V.", "ωB97M-V": -72.2, "PBE0-D3(BJ)": -75.3, "r²SCAN-D4": -68.8, "LC-ωPBE-D3(BJ)": -76.8, "CCSD(T)": -65.9, "ωB97M-V in C-PCM": -48.1}], "agreement": {"margin": 4.0, "all methods": {"on_each_member's_sign": {"agree": 4, "disagree": 0, "too_close_to_tell": 2}, "on_each_pair's_order": {"agree": 11, "disagree": 0, "too_close_to_tell": 4}}, "PBE0-D3(BJ) against ωB97M-V": {"on_each_member's_sign": {"agree": 4, "disagree": 0, "too_close_to_tell": 2}, "on_each_pair's_order": {"agree": 13, "disagree": 0, "too_close_to_tell": 2}, "mean_difference": 1.52, "mean_absolute_difference_as_percent_of_the_mean_size": 5.4, "mean_absolute_difference_in_changes_between_members_as_percent_of_their_mean_size": 7.3}, "r²SCAN-D4 against ωB97M-V": {"on_each_member's_sign": {"agree": 4, "disagree": 0, "too_close_to_tell": 2}, "on_each_pair's_order": {"agree": 13, "disagree": 0, "too_close_to_tell": 2}, "mean_difference": 4.62, "mean_absolute_difference_as_percent_of_the_mean_size": 8.9, "mean_absolute_difference_in_changes_between_members_as_percent_of_their_mean_size": 3.8}, "LC-ωPBE-D3(BJ) against ωB97M-V": {"on_each_member's_sign": {"agree": 4, "disagree": 0, "too_close_to_tell": 2}, "on_each_pair's_order": {"agree": 14, "disagree": 0, "too_close_to_tell": 1}, "mean_difference": -1.43, "mean_absolute_difference_as_percent_of_the_mean_size": 4.6, "mean_absolute_difference_in_changes_between_members_as_percent_of_their_mean_size": 6.8}, "CCSD(T) against ωB97M-V": {"on_each_member's_sign": {"agree": 4, "disagree": 0, "too_close_to_tell": 2}, "on_each_pair's_order": {"agree": 14, "disagree": 0, "too_close_to_tell": 1}, "mean_difference": 3.55, "mean_absolute_difference_as_percent_of_the_mean_size": 6.8, "mean_absolute_difference_in_changes_between_members_as_percent_of_their_mean_size": 4.3}, "ωB97M-V in C-PCM against ωB97M-V": {"on_each_member's_sign": {"agree": 4, "disagree": 0, "too_close_to_tell": 2}, "on_each_pair's_order": {"agree": 11, "disagree": 0, "too_close_to_tell": 4}, "mean_difference": 14.3, "mean_absolute_difference_as_percent_of_the_mean_size": 27.5, "mean_absolute_difference_in_changes_between_members_as_percent_of_their_mean_size": 17.6}}}]}